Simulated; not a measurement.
{"material": "amorphous SiO₂/largely crystalline HfO₂ with an oxide layer of W, at 3.6×10¹⁴ cations/cm²", "family": "thinner and thicker dipole layers between amorphous silica and largely crystalline hafnia", "design": {"dopant": "W", "codopant": null, "share": 50, "cations": 4}, "added_cations_1e14_per_cm2": {"W": 3.63}, "method": "Learned potentials made this structure. NEP89 quenched the two films, and PET-MAD relaxed them, and then, with every mass set to 25 u, melted the middle of the stack at 5000 K, held it at 3200 K for 4.5 ps, cooled it to 1400 K in 9 ps and then to 100 K, and relaxed it. r²SCAN at 500 eV (PAW, Γ point, dipole correction) then relaxed it for up to 12 steps, towards 0.12 eV/Å. Atoms tagged 0 stayed where the potentials put them, and those tagged 2 moved as one body. The undoped stacks' and crystalline oxides' values were calculated beforehand in the DFT code, with the same PAW files. A threshold shift is the vacuum step of a blank, which is the same stack with a layer of HfO₂, less this stack's. The blank's layer has as many cations as this one. What HSE06 adds to the blank is taken from a blank with eight. No cell was tested for whether bonds still join the silica to the hafnia.", "check_against_measurements": "At this dose the method failed its check. With La, Al and Y, mean shifts from the blank were 0.165 V off, where predicting no shift gives 0.166, though the three came out in the measured order. From the stack with no layer, which wasn't the check's zero, they were 0.05 V off. The measured values were interpolated or scaled from other doses, and the other elements and quantities are unchecked at this one. No measured shift was compared for W.", "limits": "There is no silicon channel, gate metal or fixed charge, and the layer was put at the interface by hand. The potentials have no explicit long-range electrostatics. PET-MAD's energies favour large dipoles more than r²SCAN's do, so it probably exaggerates differences between layers. The slab's free faces can set its gap. The melt's height is fixed by an assumed volume for each oxide, which the added thickness mostly repeats.", "note": "This is one small glass. Its step scatters from glass to glass by 0.6 to 1.2 V, depending on the layer, so only the mean of many is a prediction. A state's shares are as the DFT code divides it among the atoms, and another division would give other shares.", "zero_of_the_shifts": "The blank only adds HfO₂ to HfO₂, which should shift nothing, yet its vacuum step lies 0.21 ± 0.05 V from that of the stack with no layer, for an unknown cause. So the zero of these shifts is unsure by about that much, and those from the blank were mostly more negative than the measured ones. This layer's mean shift is negative from the blank and positive from the stack with no layer, so the calculation doesn't show which way it moves a threshold.", "threshold_shift_of_all_cells_V": {"mean": -0.189, "standard_error": 0.075, "cells": 126, "mean_from_the_stack_with_no_layer": 0.023}, "r2SCAN": {"vacuum_step_hafnia_less_silica_eV": -1.463, "slab_gap_eV": 3.018, "highest_filled_state_shares": {"Si": 0.0, "O": 0.94, "Hf": 0.05, "W": 0.01}, "lowest_empty_state_shares": {"Si": 0.0, "O": 0.39, "Hf": 0.04, "W": 0.56}, "threshold_shift_V": 0.532, "largest_force_left_eV_per_angstrom": 0.068, "dopants": {"W": {"effective_coordination_number": 4.44, "oxygen_bond_angstrom": 1.832, "share_of_its_oxygens_on_Si": 0.06, "share_of_its_oxygens_on_Hf": 0.69}}, "Si_O_Si_bridges": 47, "oxygens_on_one_Si": 2, "O_O_bonds": 0}, "structure_from_the_learned_potentials": {"cell_angstrom": [10.5, 10.5, 28.0], "elements": "Si O Si O O Si Si O Si O O O O Si O Si O O O O Si O Si O O Si Si Si O O O O Si O O Si O O O Si O O O Si O Si O O O O O O O Si Si O O O O O O O Si Si Si O Si O O Si O O O Hf O O O Hf Hf O Hf O O O O O O O O O O Hf O O O Hf O O O Hf O O O O O Hf O O O Hf O Hf O Hf Hf O Hf O O O O O Hf Hf O Hf Hf O O O Hf O Hf Hf O O Hf O O O Hf O Hf Hf O O O O O O W O W W O W O O O O", "tags": "0000110001101111111110100001111010101101010011010100110011100000000011001221112122121221222111111121221122212212212212111222111122122112212221111111111111111111", "positions_angstrom": [[4.75, 7.036, 8.353], [2.42, 5.132, 5.607], [0.911, 1.338, 5.872], [9.968, 1.146, 5.103], [8.44, 0.624, 11.693], [7.366, 5.693, 9.008], [4.015, 5.354, 5.985], [6.361, 6.863, 8.563], [9.177, 10.267, 5.536], [10.309, 8.099, 9.642], [5.8, 0.442, 11.565], [8.077, 5.046, 7.706], [2.27, 3.725, 12.296], [4.374, 0.578, 10.758], [6.566, 4.544, 9.837], [0.233, 8.137, 11.229], [3.135, 4.333, 9.919], [7.314, 8.013, 12.162], [4.585, 0.676, 9.148], [2.185, 8.791, 8.994], [1.712, 4.646, 9.181], [4.184, 5.686, 7.594], [2.974, 8.406, 10.358], [8.884, 2.545, 7.818], [4.571, 6.675, 5.197], [6.017, 2.934, 5.96], [1.333, 4.062, 6.201], [7.108, 1.308, 11.103], [1.835, 7.745, 11.345], [9.043, 4.153, 15.647], [3.547, 9.735, 11.087], [9.097, 10.41, 7.176], [0.746, 3.402, 11.831], [2.568, 8.235, 5.216], [3.719, 1.985, 11.172], [8.727, 3.839, 6.845], [0.122, 9.702, 11.664], [7.054, 1.294, 9.469], [7.56, 3.459, 5.756], [8.185, 6.756, 11.656], [10.188, 4.301, 6.208], [7.074, 2.801, 11.711], [1.618, 2.688, 5.366], [0.97, 7.788, 8.569], [1.396, 6.206, 8.798], [9.972, 0.585, 11.155], [4.386, 8.223, 7.293], [10.356, 3.813, 13.181], [6.209, 0.022, 7.212], [9.861, 0.671, 9.56], [0.701, 8.116, 7.034], [10.209, 9.089, 5.016], [0.6, 4.115, 10.329], [3.556, 3.599, 11.313], [6.171, 10.5, 5.582], [0.667, 1.459, 7.472], [8.331, 6.423, 10.065], [4.923, 4.273, 11.863], [4.133, 7.378, 9.835], [5.818, 1.536, 5.121], [7.659, 10.104, 5.006], [1.819, 3.884, 7.722], [4.148, 8.184, 5.67], [5.887, 1.155, 8.322], [1.2, 8.951, 5.73], [4.926, 4.071, 5.568], [9.696, 1.158, 8.062], [5.078, 9.391, 5.081], [1.665, 3.81, 19.005], [6.502, 4.291, 11.443], [1.77, 10.483, 5.742], [5.759, 2.565, 7.531], [5.546, 7.801, 18.427], [4.296, 2.507, 22.569], [0.296, 9.511, 20.981], [6.792, 4.471, 19.3], [1.739, 1.079, 19.298], [7.257, 7.432, 17.127], [6.962, 7.757, 21.467], [3.444, 5.419, 17.408], [4.298, 6.006, 22.568], [3.153, 0.758, 22.991], [7.68, 9.571, 17.252], [5.595, 7.756, 22.939], [7.374, 7.691, 15.213], [0.298, 6.009, 20.981], [5.546, 9.51, 20.983], [8.498, 2.336, 17.731], [0.343, 4.257, 22.936], [8.072, 2.507, 21.178], [8.074, 6.007, 21.176], [3.423, 2.414, 19.149], [8.092, 7.668, 19.377], [9.785, 9.619, 14.379], [0.66, 0.015, 16.802], [5.171, 5.662, 18.834], [1.481, 4.456, 15.373], [10.114, 8.555, 18.151], [8.402, 4.257, 22.989], [10.024, 6.651, 18.99], [5.543, 2.508, 20.982], [3.154, 7.758, 22.99], [6.945, 0.357, 19.337], [1.51, 7.748, 19.422], [0.293, 2.506, 20.978], [9.548, 2.506, 22.566], [3.152, 4.258, 22.994], [4.241, 0.719, 19.501], [5.594, 4.256, 22.938], [9.55, 9.506, 22.569], [9.897, 0.563, 19.091], [9.547, 6.006, 22.566], [0.346, 0.758, 22.938], [7.525, 0.954, 16.367], [1.711, 4.257, 21.465], [2.824, 9.508, 21.179], [8.603, 9.649, 19.069], [5.546, 6.007, 20.981], [0.822, 5.979, 17.521], [4.391, 4.104, 14.76], [4.15, 4.176, 19.527], [8.404, 0.759, 22.993], [4.298, 9.508, 22.568], [6.961, 0.757, 21.468], [3.432, 2.78, 17.079], [5.27, 9.877, 18.646], [7.941, 4.31, 17.624], [4.151, 1.326, 14.679], [2.821, 2.508, 21.18], [2.825, 6.006, 21.179], [10.321, 2.505, 18.813], [5.594, 0.759, 22.94], [1.71, 0.757, 21.464], [6.829, 8.944, 13.881], [3.174, 9.482, 17.504], [8.073, 9.508, 21.185], [1.713, 7.757, 21.465], [5.412, 0.351, 16.837], [8.404, 7.754, 22.993], [0.345, 7.759, 22.937], [6.96, 4.257, 21.465], [7.184, 0.254, 14.597], [3.88, 9.98, 15.61], [1.345, 9.611, 18.55], [8.783, 6.209, 17.378], [7.438, 5.381, 12.22], [2.096, 9.8, 14.678], [6.292, 5.606, 17.124], [9.517, 4.424, 18.973], [0.612, 2.977, 16.956], [10.435, 3.268, 15.007], [0.369, 1.833, 11.642], [0.509, 0.149, 15.033], [4.652, 2.72, 15.689], [9.436, 1.63, 15.35], [1.866, 4.624, 17.2], [6.41, 2.785, 16.219], [1.127, 1.804, 14.389], [9.761, 7.118, 12.042], [4.942, 8.855, 14.483]]}, "structure_after_r2SCAN": {"cell_angstrom": [10.5, 10.5, 28.0], "elements": "Si O Si O O Si Si O Si O O O O Si O Si O O O O Si O Si O O Si Si Si O O O O Si O O Si O O O Si O O O Si O Si O O O O O O O Si Si O O O O O O O Si Si Si O Si O O Si O O O Hf O O O Hf Hf O Hf O O O O O O O O O O Hf O O O Hf O O O Hf O O O O O Hf O O O Hf O Hf O Hf Hf O Hf O O O O O Hf Hf O Hf Hf O O O Hf O Hf Hf O O Hf O O O Hf O Hf Hf O O O O O O W O W W O W O O O O", "tags": "0000110001101111111110100001111010101101010011010100110011100000000011001221112122121221222111111121221122212212212212111222111122122112212221111111111111111111", "positions_angstrom": [[4.75, 7.036, 8.353], [2.42, 5.132, 5.607], [0.911, 1.338, 5.872], [9.968, 1.146, 5.103], [8.432, 0.632, 11.676], [7.368, 5.69, 8.999], [4.015, 5.354, 5.985], [6.361, 6.863, 8.563], [9.177, 10.267, 5.536], [10.306, 8.086, 9.637], [5.813, 0.432, 11.57], [8.077, 5.046, 7.706], [2.253, 3.727, 12.22], [4.38, 0.574, 10.751], [6.565, 4.546, 9.825], [0.23, 8.141, 11.222], [3.156, 4.35, 9.883], [7.302, 8.097, 11.96], [4.593, 0.651, 9.144], [2.173, 8.805, 9.002], [1.738, 4.666, 9.149], [4.184, 5.686, 7.594], [2.968, 8.409, 10.358], [8.884, 2.545, 7.818], [4.571, 6.675, 5.197], [6.017, 2.934, 5.96], [1.333, 4.062, 6.201], [7.105, 1.34, 11.102], [1.827, 7.742, 11.339], [9.003, 4.376, 15.386], [3.547, 9.739, 11.086], [9.097, 10.41, 7.176], [0.737, 3.425, 11.727], [2.568, 8.235, 5.216], [3.752, 1.997, 11.142], [8.727, 3.839, 6.845], [0.143, 9.718, 11.623], [7.041, 1.324, 9.475], [7.56, 3.459, 5.756], [8.174, 6.795, 11.604], [10.188, 4.301, 6.208], [7.065, 2.828, 11.718], [1.618, 2.688, 5.366], [0.97, 7.788, 8.569], [1.428, 6.222, 8.773], [9.964, 0.586, 11.129], [4.386, 8.223, 7.293], [10.281, 3.952, 12.961], [6.209, 0.022, 7.212], [9.838, 0.646, 9.543], [0.701, 8.116, 7.034], [10.209, 9.089, 5.016], [0.6, 4.123, 10.236], [3.562, 3.609, 11.274], [6.171, 10.5, 5.582], [0.667, 1.459, 7.472], [8.371, 6.391, 10.035], [4.916, 4.294, 11.831], [4.125, 7.382, 9.83], [5.818, 1.536, 5.121], [7.659, 10.104, 5.006], [1.819, 3.884, 7.722], [4.148, 8.184, 5.67], [5.887, 1.155, 8.322], [1.2, 8.951, 5.73], [4.926, 4.071, 5.568], [9.696, 1.158, 8.062], [5.078, 9.391, 5.081], [1.64, 4.072, 18.717], [6.494, 4.322, 11.431], [1.77, 10.483, 5.742], [5.759, 2.565, 7.531], [5.52, 8.058, 18.17], [4.227, 2.771, 22.271], [0.227, 9.775, 20.682], [6.742, 4.734, 19.008], [1.695, 1.354, 19.01], [7.232, 7.684, 16.826], [6.893, 8.021, 21.168], [3.422, 5.686, 17.086], [4.23, 6.27, 22.27], [3.084, 1.022, 22.692], [7.652, 9.83, 16.954], [5.526, 8.02, 22.64], [7.351, 7.979, 14.92], [0.229, 6.273, 20.682], [5.477, 9.774, 20.684], [8.466, 2.595, 17.475], [0.274, 4.521, 22.637], [8.003, 2.771, 20.879], [8.005, 6.272, 20.877], [3.404, 2.68, 18.886], [8.075, 7.921, 19.082], [9.718, 9.854, 14.156], [0.663, 0.253, 16.54], [5.123, 5.924, 18.523], [1.438, 4.68, 15.095], [10.07, 8.81, 17.852], [8.333, 4.522, 22.69], [9.999, 6.904, 18.673], [5.474, 2.772, 20.684], [3.085, 8.022, 22.692], [6.885, 0.603, 19.032], [1.456, 7.997, 19.127], [0.224, 2.77, 20.679], [9.479, 2.77, 22.267], [3.083, 4.522, 22.695], [4.18, 0.972, 19.26], [5.525, 4.52, 22.64], [9.482, 9.77, 22.27], [9.874, 0.792, 18.777], [9.478, 6.27, 22.267], [0.277, 1.022, 22.639], [7.503, 1.203, 16.088], [1.642, 4.522, 21.166], [2.755, 9.772, 20.88], [8.545, 9.9, 18.774], [5.478, 6.271, 20.683], [0.802, 6.216, 17.218], [4.353, 4.327, 14.522], [4.11, 4.453, 19.255], [8.336, 1.023, 22.694], [4.229, 9.772, 22.269], [6.892, 1.022, 21.169], [3.406, 3.03, 16.815], [5.172, 10.131, 18.367], [7.908, 4.568, 17.351], [4.092, 1.549, 14.395], [2.752, 2.772, 20.881], [2.756, 6.27, 20.88], [10.286, 2.746, 18.535], [5.525, 1.023, 22.641], [1.642, 1.021, 21.165], [6.785, 9.207, 13.579], [3.152, 9.742, 17.249], [8.004, 9.772, 20.886], [1.644, 8.021, 21.166], [5.35, 0.615, 16.564], [8.335, 8.019, 22.694], [0.276, 8.023, 22.638], [6.891, 4.521, 21.166], [7.124, 0.511, 14.333], [3.843, 10.208, 15.334], [1.284, 9.871, 18.288], [8.754, 6.468, 17.069], [7.394, 5.448, 12.195], [2.05, 9.977, 14.4], [6.266, 5.865, 16.824], [9.49, 4.684, 18.682], [0.601, 3.198, 16.694], [10.394, 3.466, 14.798], [0.352, 1.852, 11.579], [0.49, 0.349, 14.777], [4.62, 2.927, 15.424], [9.398, 1.835, 15.114], [1.853, 4.863, 16.914], [6.377, 3.02, 15.949], [1.114, 2.021, 14.197], [9.737, 7.152, 12.042], [4.916, 9.095, 14.221]]}, "run_times": ["melt and quench of 2 cells with the learned potential PET-MAD, 64 runs (160 atoms): 2,167 to 4,503 s each on 4 vCPUs (AMD EPYC, Intel Xeon).", "r²SCAN relaxation, 128 runs (160 atoms): 120 to 863 s each on 16 vCPUs (AMD EPYC, Intel Xeon).", "HSE06 single point, 4 runs (160 atoms): 440 to 1,287 s each on 16 vCPUs (AMD EPYC, Intel Xeon)."]}